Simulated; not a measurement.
{"formula": "C8H5NO6", "space_group": "C2/c", "property": "Bader charges", "method": {"name": "r²SCAN+rVV10, with Bader's analysis of the density", "program": "our DFT code", "known_error": "In our tests on over 100 crystals, our DFT code's and VASP's mean charges of an element differed by 0.01 e in the median, and by about 0.3 e at most, in perchlorates, where our DFT code's match a calculation with all the electrons."}, "notes": ["Sites are numbered by element in the order of the structure's list, and are given only where an element's atoms differ by 0.05 e or more.", "A Bader charge is not an oxidation state: in a salt it's usually smaller, and in an alloy it also counts how the atoms share the space.", "Our own script averages the atoms' charges, and gives any maximum of the density on a bond between two like atoms of a non-metal or metalloid to those atoms.", "The remaining notes are on the crystal's structure and ground state.", "In a crystal of molecules, the gap in r²SCAN+rVV10 was typically 35 to 45% narrower than by G₀W₀ in our tests."], "structure": {"cell": {"a": 5.389, "b": 14.28, "c": 10.939, "beta": 100.2}, "sites": [["C", "4e", 0, 0.0669, 0.25], ["C", "4e", 0, 0.2604, 0.25], ["C", "8f", 0.1475, 0.2119, 0.1797], ["C", "8f", 0.148, 0.1141, 0.1776], ["C", "8f", 0.1976, 0.437, 0.9004], ["H", "4e", 0, 0.3361, 0.25], ["H", "8f", 0.0606, 0.4228, 0.5022], ["H", "8f", 0.2638, 0.2496, 0.1253], ["O", "8f", 0.0349, 0.3841, 0.9437], ["O", "8f", 0.1703, 0.075, 0.8196], ["O", "8f", 0.2231, 0.4784, 0.4205], ["N", "4e", 0, 0.9636, 0.25]], "relaxed_in": "r²SCAN+rVV10", "starting_structure": "a measured one from the Crystallography Open Database"}, "values": {"mean_charges_e": {"C": 0.46, "H": 0.34, "O": -0.97, "N": 0.45}, "charges_of_unlike_sites_e": {"C1": 0.22, "C2": 0.02, "C3": 0.0, "C4": 0.04, "C5": 1.7, "H1": 0.12, "H2": 0.66, "H3": 0.12, "O1": -1.22, "O2": -0.47, "O3": -1.23}, "mean_basin_volumes_Å3": {"C": 9.2, "H": 4.1, "O": 15.7, "N": 5.7}}, "ground_state": {"method": "r²SCAN+rVV10", "program": "our DFT code", "energy_above_hull_meV_per_atom": 345, "magnetic_order": "none"}, "notes_on_the_results": {"notes": ["The basins leave out 6% of the cell, where the density is under 0.001 electrons per bohr³."]}, "run_times": {"this_property": ["Our DFT code, r²SCAN+rVV10 single point with Bader charges (40 atoms, 108 k-points): 39 s on 16 vCPUs (Intel Xeon)."]}}